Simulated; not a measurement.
{"formula": "C7H11NNiO8", "space_group": "P-1", "property": "electric field gradients and quadrupole couplings", "method": {"name": "r²SCAN+U+rVV10 (U = 2.4 eV on Ni)", "program": "our DFT code", "known_error": "In our tests on 74 crystals, none a known magnet or with a U, 83 quadrupole couplings lay typically 10% from the measured ones, but small ones can be far off, and in four salts with nearly degenerate d orbitals Fe's Mössbauer splittings were mostly 1.6 to 3 times too large."}, "notes": ["The gradients are for atoms at rest. Vzz is the tensor's principal value of largest size. A coupling is the size of eQVzz/h, for the isotope's tabulated quadrupole moment Q (Stone, IAEA, INDC(NDS)-0833, 2021). A site's number counts its element's sites in the structure's order.", "The gradients are those of the magnetic state, whose order, uneven filling of the orbitals or slight distortion can give a site a gradient or an asymmetry that the structure's symmetry forbids. Where it makes a site's atoms differ, the largest is given. An NQR line leaves out the hyperfine field of that order, which would split it.", "Our tests had no ²H, and no ¹⁴N in a molecule. Where water or a CH₃, NH₃ or NH₄ group turns, a measured coupling is an average, and can be far smaller.", "The remaining notes are on the crystal's structure and ground state.", "In our tests on oxides of divalent Mn or Ni, the gap in r²SCAN with a U was mostly too narrow, by up to 1.8 eV.", "r²SCAN+U+rVV10 can choose the wrong magnetic order, or give one to a crystal that really has none."], "caution": "Some of these results are doubtful; see the notes after them.", "structure": {"cell": {"a": 5.2, "b": 7.951, "c": 12.726, "alpha": 100.19, "beta": 94.93, "gamma": 104.5}, "sites": [["N", "2i", 0.0109, 0.2454, 0.0863], ["H", "2i", 0.1054, 0.1433, 0.4376], ["H", "2i", 0.1847, 0.1348, 0.8365], ["H", "2i", 0.1829, 0.0392, 0.6447], ["H", "2i", 0.2549, 0.4094, 0.8796], ["H", "2i", 0.3229, 0.6004, 0.6242], ["H", "2i", 0.2993, 0.7001, 1.0011], ["H", "2i", 0.3285, 0.2941, 0.5107], ["H", "2i", 0.3145, 0.8854, 0.6636], ["H", "2i", 0.207, 0.5602, 0.5039], ["H", "2i", 0.393, 0.4993, 0.3136], ["H", "2i", 0.4102, 0.0597, 0.8887], ["Ni", "1a", 0, 0, 0], ["Ni", "1f", 0.5, 0, 0.5], ["C", "2i", 0.0736, 0.5671, 0.2271], ["C", "2i", 0.1053, 0.7403, 0.3051], ["C", "2i", 0.1218, 0.4893, 0.8627], ["C", "2i", 0.1468, 0.6509, 0.9311], ["C", "2i", 0.2016, 0.2994, 0.1725], ["C", "2i", 0.2389, 0.4588, 0.2445], ["C", "2i", 0.3753, 0.177, 0.1848], ["O", "2i", 0.0481, 0.1677, 0.7179], ["O", "2i", 0.2391, 0.5031, 0.563], ["O", "2i", 0.2714, 0.1211, 0.9053], ["O", "2i", 0.2395, 0.9368, 0.6066], ["O", "2i", 0.2989, 0.1797, 0.4615], ["O", "2i", 0.2812, 0.7774, 0.3857], ["O", "2i", 0.3174, 0.0311, 0.1161], ["O", "2i", 0.4315, 0.7738, 0.7418]], "relaxed_in": "r²SCAN+U+rVV10 (U = 2.4 eV on Ni)", "starting_structure": "a measured one from the Crystallography Open Database"}, "values": {"sites": {"N": {"Vzz_1e21_V_per_m2": -7.37, "asymmetry": 0.25, "Vzz_axis": "at 58° to its shortest bond (to C)", "isotope": "14N", "quadrupole_coupling_size_MHz": 3.64, "highest_NQR_line_MHz": 2.96}, "H1": {"Vzz_1e21_V_per_m2": 3.43, "asymmetry": 0.14, "isotope": "2H", "quadrupole_coupling_size_MHz": 0.237, "highest_NQR_line_MHz": 0.186}, "H2": {"Vzz_1e21_V_per_m2": 3.17, "asymmetry": 0.13, "isotope": "2H", "quadrupole_coupling_size_MHz": 0.219, "highest_NQR_line_MHz": 0.171}, "H3": {"Vzz_1e21_V_per_m2": 2.82, "asymmetry": 0.13, "isotope": "2H", "quadrupole_coupling_size_MHz": 0.195, "highest_NQR_line_MHz": 0.152}, "H4": {"Vzz_1e21_V_per_m2": 2.83, "asymmetry": 0.05, "isotope": "2H", "quadrupole_coupling_size_MHz": 0.195, "highest_NQR_line_MHz": 0.149}, "H5": {"Vzz_1e21_V_per_m2": 3.57, "asymmetry": 0.15, "isotope": "2H", "quadrupole_coupling_size_MHz": 0.247, "highest_NQR_line_MHz": 0.194}, "H6": {"Vzz_1e21_V_per_m2": 2.73, "asymmetry": 0.08, "isotope": "2H", "quadrupole_coupling_size_MHz": 0.189, "highest_NQR_line_MHz": 0.145}, "H7": {"Vzz_1e21_V_per_m2": 3.57, "asymmetry": 0.12, "isotope": "2H", "quadrupole_coupling_size_MHz": 0.246, "highest_NQR_line_MHz": 0.192}, "H8": {"Vzz_1e21_V_per_m2": 2.99, "asymmetry": 0.11, "isotope": "2H", "quadrupole_coupling_size_MHz": 0.206, "highest_NQR_line_MHz": 0.161}, "H9": {"Vzz_1e21_V_per_m2": 4.12, "asymmetry": 0.11, "isotope": "2H", "quadrupole_coupling_size_MHz": 0.285, "highest_NQR_line_MHz": 0.222}, "H10": {"Vzz_1e21_V_per_m2": 2.85, "asymmetry": 0.03, "isotope": "2H", "quadrupole_coupling_size_MHz": 0.197, "highest_NQR_line_MHz": 0.149}, "H11": {"Vzz_1e21_V_per_m2": 3.22, "asymmetry": 0.11, "isotope": "2H", "quadrupole_coupling_size_MHz": 0.223, "highest_NQR_line_MHz": 0.173}, "Ni1": {"Vzz_1e21_V_per_m2": -4.99, "asymmetry": 0.38, "isotope": "61Ni", "quadrupole_coupling_size_MHz": 19.6, "highest_NQR_line_MHz": 10.0}, "Ni2": {"Vzz_1e21_V_per_m2": -2.79, "asymmetry": 0.71, "isotope": "61Ni", "quadrupole_coupling_size_MHz": 10.9, "highest_NQR_line_MHz": 5.91}, "C1": {"Vzz_1e21_V_per_m2": 3.49, "asymmetry": 0.24}, "C2": {"Vzz_1e21_V_per_m2": 3.51, "asymmetry": 0.24}, "C3": {"Vzz_1e21_V_per_m2": 3.48, "asymmetry": 0.06}, "C4": {"Vzz_1e21_V_per_m2": 3.01, "asymmetry": 0.83}, "C5": {"Vzz_1e21_V_per_m2": 2.29, "asymmetry": 0.87}, "C6": {"Vzz_1e21_V_per_m2": 3.73, "asymmetry": 0.14}, "C7": {"Vzz_1e21_V_per_m2": 3.53, "asymmetry": 0.32}, "O1": {"Vzz_1e21_V_per_m2": -12.9, "asymmetry": 0.63, "isotope": "17O", "quadrupole_coupling_size_MHz": 7.96, "highest_NQR_line_MHz": 2.24}, "O2": {"Vzz_1e21_V_per_m2": -14.7, "asymmetry": 0.78, "isotope": "17O", "quadrupole_coupling_size_MHz": 9.1, "highest_NQR_line_MHz": 2.49}, "O3": {"Vzz_1e21_V_per_m2": -12.2, "asymmetry": 0.78, "isotope": "17O", "quadrupole_coupling_size_MHz": 7.58, "highest_NQR_line_MHz": 2.08}, "O4": {"Vzz_1e21_V_per_m2": -10.4, "asymmetry": 0.83, "isotope": "17O", "quadrupole_coupling_size_MHz": 6.45, "highest_NQR_line_MHz": 1.76}, "O5": {"Vzz_1e21_V_per_m2": -14.1, "asymmetry": 0.6, "isotope": "17O", "quadrupole_coupling_size_MHz": 8.71, "highest_NQR_line_MHz": 2.46}, "O6": {"Vzz_1e21_V_per_m2": -12.6, "asymmetry": 0.63, "isotope": "17O", "quadrupole_coupling_size_MHz": 7.8, "highest_NQR_line_MHz": 2.2}, "O7": {"Vzz_1e21_V_per_m2": 9.94, "asymmetry": 0.94, "isotope": "17O", "quadrupole_coupling_size_MHz": 6.15, "highest_NQR_line_MHz": 1.64}, "O8": {"Vzz_1e21_V_per_m2": -12.7, "asymmetry": 0.55, "isotope": "17O", "quadrupole_coupling_size_MHz": 7.84, "highest_NQR_line_MHz": 2.23}}}, "ground_state": {"method": "r²SCAN+U+rVV10", "program": "our DFT code", "energy_above_hull_meV_per_atom": 109, "magnetic_order": "ferromagnetic", "kind_of_order_is_decided_in_this_method": false}, "notes_on_the_results": {"notes": ["By Löwdin's projections, N's p orbital along the axis of Vzz holds 1.57 electrons, and the two across it 1.18 each on average. These counts move charge from anions to cations, so they compare only between sites with like neighbours, and to about 0.03 electron. In our tests such counts followed large changes of a gradient, but not always those of about 10%.", "The gradient at Ni1 and Ni2 is less sure than the known error says. In our repeats of gradients over 0.3 × 10²¹ V/m² that passed our other checks, our DFT code's and VASP's sizes differed by over a quarter at 17 of 48 sites of Ni and 12 of 44 of Ir, against 4% of all others.", "Where the asymmetry is near 1, Vzz's sign and axis say little.", "The remaining notes are on the crystal's structure and ground state.", "Its volume ends 7% smaller than in the measured structure from which it began. The calculation leaves out thermal and zero-point expansion.", "The magnetic order is undecided, since the lowest states are too close to rank with confidence."]}, "run_times": {"this_property": ["Our DFT code, r²SCAN+U+rVV10 single point with electric field gradients (56 atoms, 96 k-points, spin-polarised): 4.9 min on 16 vCPUs (Intel Xeon).", "Our DFT code, r²SCAN+U+rVV10 single point (56 atoms, 96 k-points, spin-polarised): 2.1 min on 16 vCPUs (AMD EPYC).", "Together these used 1.9 vCPU-hours."]}}